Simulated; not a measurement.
{"formula": "Cs3CuF6", "space_group": "C2/m", "property": "band gap", "method": {"name": "HSE06, without phonons or spin–orbit coupling", "program": "dft", "known_error": "In our tests on 44 magnetic insulators of 3d metals, HSE06 missed the measured gap, mostly an edge of absorption, by 0.7 eV on average, and was usually too wide."}, "notes": ["Whether the gap is direct is judged in the zone of the magnetic cell, which is twice as large as the crystal's primitive cell and folds its bands.", "Excitations within a partly filled d shell can absorb light far below this gap.", "The remaining notes are on the crystal's structure and ground state.", "r²SCAN can choose the wrong magnetic order, or give one to a crystal that really has none."], "values": {"band_gap_eV": 4.22, "gap_type": "indirect, but nearly direct", "least_direct_gap_eV": 4.23}, "structure": {"cell": {"a": 11.374, "b": 6.51, "c": 6.72, "beta": 124.85}, "sites": [["Cs", "2a", 0, 0, 0], ["Cs", "4i", 0.2451, 0, 0.7422], ["Cu", "2d", 0, 0.5, 0.5], ["F", "4i", 0.3003, 0, 0.2522], ["F", "8j", 0.0276, 0.2937, 0.3304]], "relaxed_in": "r²SCAN", "starting_structure": "a calculated one from the Alexandria database"}, "ground_state": {"method": "r²SCAN", "program": "dft", "energy_above_hull_meV_per_atom": 0, "band_gap_eV": 2.29, "magnetic_order": "antiferromagnetic"}, "notes_on_the_results": {"notes": ["The remaining notes are on the crystal's structure and ground state.", "The crystal's relaxation began in space group P-1 with 10 atoms in the primitive cell, and ended within 0.03 Å of the higher symmetry of space group C2/m."]}, "run_times": {"this_property": ["HSE06 single point with band energies (20 atoms, 24 k-points, bands at 6 k-points, spin-polarised): 52 s on 16 vCPUs (AMD EPYC)."]}}